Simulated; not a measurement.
{"material": "A free film of wurtzite (P6₃mc) ZnO with (11-20) faces, 14 layers of cations thick, at its crystal's own lattice, bare", "series": ["A free film of wurtzite (P6₃mc) ZnO with (11-20) faces, at its crystal's own lattice, bare. What changes is the thickness."], "method": "Plane-wave PAW DFT in VASP 6.6.1, with static nuclei and a 600 eV cutoff, on a neutral periodic film of Zn28O28 with 14 Å of vacuum and a dipole correction. It was cut from the crystal's r²SCAN+rVV10 structure (indexed on a cell of 3.231, 3.231 and 5.200 Å at 90.0°, 90.0° and 120.0°), with a face of 5.200 × 5.596 Å at 90.0°. Energies are on a 2×3 k-mesh that is shifted off Γ. Levels are on a 4×4 one with Γ, which can miss a band's edge, and so are HSE06's energies, as differences from r²SCAN+rVV10's. One-shot HSE06 is HSE06's energy and levels on r²SCAN+rVV10's orbitals, without self-consistency. There is no vibrational energy, substrate or electrode. The learned potential PET-MAD, with an electrostatic term of ours, relaxed 159 arrangements of a face on 1 cut between the layers of cations, with the inside held, and then 15 whole films. With its steps, r²SCAN+rVV10 relaxed 1 structure. No larger cell was searched, and no other phase unless the film fell into it. Every atom was free, with no symmetry. The other functionals' values are single points on that structure and on its crystal's. By our own marks, a film keeps its phase if at most a twentieth of its middle layers' bonds break, as few are new, and as vectors they lie within 0.28 Å of the crystal's on average. A bond that moves by over 1.2 Å counts as broken.", "known_errors": ["r²SCAN+rVV10's bare surface energies, as means over Wulff shapes, against 17 measured on oxides, nearly all by calorimetry on powders: 28% off on average (our mark is 25%), and 7 are too large in size; the changes between them are 79% off (mark 50%), and 37 of 49 go the right way. This missed our marks. The measurements disagree too: monoclinic ZrO2 has 3.45 J/m² by its heat of solution (Radha et al., 2009), and 1.93 by that of adsorbing water (Drazin and Castro, 2015).", "r²SCAN+rVV10's shifts of the outer atoms, against 18 from diffraction on TiO2, Al2O3, MgO and ZnO: 64% off on average (our mark is 40%), and 12 are too large in size; 16 of 18 have the right sign. This missed our marks.", "The crystals' ionisation energies in HSE06, one-shot or self-consistent, against 9 from photoemission on oxides and GaN: 7% off on average (our mark is 10%), and 3 are too large in size; the changes between them are 71% off (mark 50%), and 24 of 27 go the right way. This missed our marks.", "A search with twice the effort, from another seed, found a lower form, by over 0.02 J/m², in 0 of 40 bare films that keep their phase. The largest gain was 0.00 J/m², or 0% of their mean surface energy.", "The records give the forms so found, but a film with no such start may have missed as much.", "In PBEsol, Quantum ESPRESSO's energies for each area differ from VASP's by 1.1% on average, in 82 of our bare films.", "On average over the 27 of our bare ZnO films that had both, one-shot HSE06 differs from self-consistent HSE06 by 0.4% in the energy for each area, +0.32 eV (+5.0%) in the ionisation energy and +0.09 eV (+3.4%) in the gap."], "thickness_at_the_crystal's_density_nm": 2.26, "r²SCAN+rVV10_phase": "Of the 48 bonds that its middle has as cut, it has broken 0, and it has made 0 new. As vectors they lie 0.01 Å from the crystal's. The coordination there is 4.0. So it keeps its phase.", "energies": {"about": "The film's energy over that of its crystal, for the area of its two faces, so it's their mean.", "surface_energy_J_per_m2": {"r²SCAN+rVV10": 1.348, "r²SCAN": 1.166, "PBEsol": 1.046, "LDA": 1.209, "one-shot HSE06": 1.041, "spread_as_percent_of_the_main_value": 23}, "the_compound's_usual_phase": "wurtzite (P6₃mc)", "the_film's_energy_over_that_phase's_crystal_meV_per_cation": {"r²SCAN+rVV10": 174.9, "r²SCAN": 151.2, "PBEsol": 135.7, "LDA": 156.8, "one-shot HSE06": 135.1}}, "r²SCAN+rVV10_stress": {"about": "The film's stress beyond its crystal's, as the mean of its two faces. It's positive where a face would shrink, and x is along the cell's first axis.", "surface_stress_N_per_m": {"xx": -1.01, "yy": -0.49, "xy": 0.0}}, "r²SCAN+rVV10_polarisation": {"cations'_mean_shift_against_the_anions_along_x_y_and_the_normal_A": {"in_the_crystal": [0.624, 0.0, 0.0], "in_the_film's_middle": [0.624, 0.0, -0.002]}, "about_that_shift": "The film's is the crystal's, plus the mean change in each middle cation's offset from the centre of the 5 anions that are its nearest in the unstrained crystal.", "that_shift_in_the_middle_along_the_crystal's_as_percent_of_it": 100}, "levels_eV": {"the_top's_vacuum_over_the_bottom's": {"r²SCAN+rVV10": 0.01, "r²SCAN": 0.02, "PBEsol": 0.01, "LDA": 0.01}, "about_the_edges": "Against the vacuum beside each face. The film's own edges are its last filled and first empty levels, wherever in the film they lie. The crystal's edges are those of the bulk, placed by the mean potential at the middle layers' cations, so they leave out surface states and confinement.", "the_film's_own_edges": {"r²SCAN+rVV10": {"top": {"ionisation_energy": 6.25, "electron_affinity": 4.9}, "bottom": {"ionisation_energy": 6.23, "electron_affinity": 4.88}, "gap": 1.35}, "one-shot HSE06": {"top": {"ionisation_energy": 7.3, "electron_affinity": 4.61}, "bottom": {"ionisation_energy": 7.29, "electron_affinity": 4.6}, "gap": 2.69}}, "the_crystal's_edges": {"r²SCAN+rVV10": {"top": {"ionisation_energy": 6.26, "electron_affinity": 5.07}, "bottom": {"ionisation_energy": 6.24, "electron_affinity": 5.06}, "gap": 1.19}, "one-shot HSE06": {"top": {"ionisation_energy": 7.32, "electron_affinity": 4.74}, "bottom": {"ionisation_energy": 7.31, "electron_affinity": 4.73}, "gap": 2.58}}}, "r²SCAN+rVV10_structure": {"about": "Coordinations are Hoppe's effective ones, with their weighted bond lengths. An anion's charge is Bader's, with its hydrogens'. A face's anions are those down to 1.2 Å under its outer layer of cations.", "space_group_within_0.05_A": "Pc", "its_cut_leaves_two_like_faces": true, "the_crystal": {"coordination": 4.0, "bond_A": 1.969, "bader_charge_e": 1.27, "anions": ["2 O on 4 cations at 1.97 Å, -1.27 e"]}, "layers_of_cations_from_the_top": {"coordination": [3.0, 4.0, 4.0, 4.0, 4.0, 4.0, 4.0, 4.0, 4.0, 4.0, 4.0, 4.0, 4.0, 3.0], "bond_A": [1.889, 1.966, 1.971, 1.968, 1.968, 1.968, 1.968, 1.968, 1.968, 1.968, 1.969, 1.971, 1.966, 1.889], "bader_charge_e": [1.22, 1.26, 1.26, 1.27, 1.27, 1.27, 1.27, 1.27, 1.27, 1.27, 1.27, 1.26, 1.26, 1.22]}, "spacings_between_them_A": [1.335, 1.686, 1.585, 1.626, 1.608, 1.617, 1.61, 1.617, 1.607, 1.625, 1.584, 1.686, 1.335], "their_changes_from_the_crystal's_percent": [-17.3, 4.3, -1.9, 0.6, -0.5, 0.1, -0.3, 0.1, -0.5, 0.6, -1.9, 4.4, -17.3], "each_face's_anions_and_any_foreign_ones_inside": {"top": ["2 O on 3 cations at 1.89 Å, -1.21 e"], "bottom": ["2 O on 3 cations at 1.89 Å, -1.21 e"]}, "cell_A": [[5.2, 0.0, 0.0], [0.0, 5.596, 0.0], [0.0, 0.0, 35.0]], "fractional_positions": {"O": "0.3784 0.8246 0.8001; 0.8783 0.1727 0.8001; 0.3803 0.3282 0.7535; 0.8804 0.6696 0.7535; 0.3838 0.8299 0.7078; 0.8837 0.1686 0.7078; 0.3835 0.3326 0.6612; 0.8836 0.6667 0.6612; 0.3837 0.8331 0.6154; 0.8837 0.1670 0.6153; 0.3818 0.3339 0.5692; 0.8818 0.6674 0.5691; 0.3793 0.8341 0.5232; 0.8793 0.1680 0.5231; 0.3771 0.3344 0.4770; 0.8771 0.6683 0.4770; 0.8759 0.1684 0.4309; 0.3759 0.8346 0.4309; 0.8759 0.6686 0.3847; 0.3759 0.3344 0.3847; 0.8757 0.1685 0.3388; 0.3757 0.8342 0.3388; 0.8769 0.6707 0.2922; 0.3769 0.3317 0.2922; 0.3753 0.8304 0.2465; 0.8753 0.1721 0.2465; 0.8744 0.6754 0.1999; 0.3744 0.3272 0.1999", "Zn": "0.0267 0.8704 0.7932; 0.5265 0.1270 0.7931; 0.0010 0.3385 0.7550; 0.5010 0.6592 0.7550; 0.0040 0.8351 0.7069; 0.5039 0.1635 0.7068; 0.0038 0.3335 0.6616; 0.5038 0.6657 0.6616; 0.0042 0.8341 0.6151; 0.5042 0.1661 0.6151; 0.0022 0.3344 0.5692; 0.5022 0.6669 0.5692; 0.9995 0.8350 0.5230; 0.4994 0.1673 0.5230; 0.9972 0.3353 0.4770; 0.4971 0.6676 0.4770; 0.9960 0.8353 0.4308; 0.4961 0.1678 0.4308; 0.9961 0.3355 0.3849; 0.4961 0.6675 0.3849; 0.4960 0.1675 0.3385; 0.9959 0.8352 0.3384; 0.9970 0.3370 0.2932; 0.4970 0.6653 0.2932; 0.9962 0.8411 0.2450; 0.4962 0.1615 0.2450; 0.0229 0.3732 0.2069; 0.5228 0.6295 0.2069"}}, "run_times": ["a crystal's r²SCAN+rVV10 relaxation in VASP, with steps from PET-MAD (4 atoms): 283 s on 8 vCPUs (AMD EPYC).", "a search of the faces with the learned potential PET-MAD, 2 runs (56 atoms): 115 to 231 s each on 16 vCPUs (AMD EPYC).", "a film's r²SCAN+rVV10 relaxation in VASP, with steps from PET-MAD (56 atoms): 2,126 s on 32 vCPUs (Intel Xeon).", "a film's single points in VASP, in r²SCAN+rVV10, r²SCAN, PBEsol and the LDA, with Bader's charges by critic2 (56 atoms): 1,596 s on 32 vCPUs (AMD EPYC).", "a film's one-shot HSE06 single point in VASP, after one in r²SCAN+rVV10 (56 atoms): 2,162 s on 32 vCPUs (Intel Xeon).", "a crystal's single points in VASP, in r²SCAN+rVV10, r²SCAN, PBEsol and the LDA, with Bader's charges by critic2, 2 runs (4 atoms): 226 to 258 s each on 8 vCPUs (AMD EPYC, Intel Xeon).", "a crystal's one-shot HSE06 single point in VASP, after one in r²SCAN+rVV10, 2 runs (4 atoms): 329 to 370 s each on 8 vCPUs (AMD EPYC, Intel Xeon)."]}